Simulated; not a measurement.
{"formula": "SmCu2Ge2", "space_group": "I4/mmm", "property": "surface energy and work function", "of": {"face": "(0 0 1)", "termination": "half a plane of Sm, with Ge at 1.24 Å beneath it as cut"}, "method": {"name": "r²SCAN on a slab", "program": "our DFT code", "known_error": "In our r²SCAN tests, work functions were 0.2 eV too low on average and up to 0.7 (37 faces of 16 crystals), and five elements' mean surface energies within 21% of measurement; compounds' are untested."}, "notes": ["The surface stress is rough: in our test on one face of a metal, it went from 0.8 to 1.9 N/m with the mesh and the thickness.", "The cut leaves half of one plane on each side, and a face that ends in a whole plane can have very different values.", "The cut breaks 23.9 Sm–Cu (3.27 Å), 23.9 Sm–Ge (3.15 Å) and 6.0 Ge–Ge (2.49 Å) bonds per nm², for the two new faces together.", "The slab is bare and stoichiometric. A learned potential (PET-OMat) chose its cut and starting positions, from which r²SCAN relaxed it. A reconstruction may have been missed, and no other thickness was tried.", "The remaining notes are on the crystal's structure and ground state.", "Sm is calculated as trivalent, with its 4f electrons held in the core, so their moment and levels are left out. Its PAW file is pslibrary's, regenerated with an added f projector that was set by agreement with VASP."], "caution": "The crystal's structure or ground state is in some doubt; see the notes after the results.", "values": {"surface_energy_J_per_m2": 1.53, "work_function_eV": 2.93, "tensile_surface_stress_averaged_over_directions_N_per_m": 0.3, "outer_atoms_move_out_from_slab_middle_A": {"Sm": -0.45}}, "structure": {"cell": {"a": 4.091, "c": 10.205}, "sites": [["Sm", "2a", 0, 0, 0], ["Cu", "4d", 0, 0.5, 0.25], ["Ge", "4e", 0, 0, 0.3782]], "relaxed_in": "r²SCAN", "starting_structure": "a calculated one from the Materials Project", "slab": {"atoms": 30, "thickness_A": 15.3, "surface_cell": {"a": 4.09, "b": 8.18, "gamma": 90.0}}}, "ground_state": {"method": "r²SCAN", "program": "our DFT code", "energy_above_hull_meV_per_atom": 0, "magnetic_order_without_4f_moments": "none"}, "notes_on_the_results": {"notes": ["Another cut of this face gives 1.57 J/m², as the mean of its two sides.", "The remaining notes are on the crystal's structure and ground state.", "Learned potentials relaxed some other structures of this formula and put them higher, and DFT didn't calculate them, so one may still be lower."]}, "run_times": {"this_property": ["The learned potential PET-OMat, first guess at the structure, which DFT may not use (5 atoms): 8 s on 4 vCPUs (Intel Xeon).", "The learned potential PET-OMat, screening and relaxations of candidate slabs, 3 runs (at most 112 atoms): from 32 s (1 face) to 1.9 min (13 faces) on 16 vCPUs, summing to 3.2 min.", "Our DFT code, r²SCAN relaxation in a fixed cell (30 atoms, 45 k-points, cell with vacuum, 5 steps): 2.5 min on 4 vCPUs (AMD EPYC 9R45).", "Our DFT code, r²SCAN relaxation in a fixed cell, 4 runs (cell with vacuum): from 18 s (15 atoms, 81 k-points, 4 steps) to 2.6 min (40 atoms, 35 k-points, 5 steps) on 16 vCPUs, summing to 4.3 min.", "Our DFT code, r²SCAN single point, 5 runs: from 57 s (10 atoms, 1,274 k-points) to 3.4 min (40 atoms, 70 k-points, cell with vacuum) on 16 vCPUs, summing to 9.8 min.", "Our DFT code, r²SCAN single point, 5 runs: from 66 s (5 atoms, 2,548 k-points) to 2.9 min (5 atoms, 2,450 k-points) on 4 vCPUs (Intel Xeon), summing to 8.7 min.", "Together these used 5.4 vCPU-hours.", "These runs were for 5 cuts of its faces together."]}}